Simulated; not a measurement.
{"title": "Diffusion of Y through Cu, by vacancies", "series": ["Guests in Cu, on the host's site", "Y in elemental metals, on the host's site"], "method": "Plane-wave PAW DFT in our DFT code, in a neutral periodic cell of the ideal crystal, of fixed size, at 0 K, with no zero-point energy or spin–orbit coupling. The learned potential PET-MAD-S 1.6 proposed starting structures, and gives none of the values. r²SCAN relaxed them with quicker settings: a 2×2×2 k-mesh, a smearing of 0.2 eV, coarser grids, larger cores for a host's late metals, and plane waves that fade out around 390 eV. r²SCAN's energies are single points at those structures, on a 6×6×6 mesh (interpolated from a coarser one) with that cutoff at 450 eV and a search for lower electronic and magnetic states, and are extrapolated from a smearing of 0.1 eV to none. PBEsol, RPBE and optB86b-vdW gave single points on the coarse mesh, with spin only where r²SCAN has moments and with those structures stretched to each one's own lattice, and take r²SCAN's correction for the mesh.", "search": "The potential found 3 forms and tried 18 paths between them. r²SCAN then made 4 relaxations, screened the saddles that could matter by single points, and made 4 climbing-image elastic bands, from bent starts. No saddle's vibrations were calculated. The search allows one vacancy, within 4.6 Å of the guest, and at most one host atom on a wrong site, so it leaves out clusters of vacancies. This is diffusion through the perfect lattice, while in a real film grain boundaries are often much faster.", "definitions": "The migration barrier is the highest saddle of the lowest path found on which the guest can travel without end, over the defect's lowest form. The pair has to travel as a whole, so the vacancy must also get round the guest, or leave it and come back. A binding energy is positive where the two attract. The activation energies are the highest saddle over the lone guest on its site, with and without the cost of making the vacancy, and hold at low temperature while few guests are paired. But where a vacancy costs less than the binding energy, most guests on these sites are paired in equilibrium, so the one with equilibrium vacancies counts from the pair, and equals the migration barrier. Clusters aren't allowed for. A guest that prefers another sort of site has to pay that difference too. A removed host atom joins the host. A relaxation volume is by how much the defect would swell a free crystal, and directions are on the conventional cell's three axes.", "known_errors": "Against measurements, the main method's activation energies were 7% off on average (0.23 eV, and at worst 32% too low, for Pt in Pt) for self-diffusion in 9 metals, and 6% off on average (0.22 eV, and at worst 17% too high, for Al in Zr) for 14 solutes in Ni, W, Ti and Zr. Differences between guests in one host were off by 0.28 eV, which is 74% of their mean size, and 10 of the 11 over 0.3 eV had the right sign. That misses our mark for the differences. The barrier wasn't checked apart from the other terms. In tests, a final mesh 1.6 times as dense moved 9 barriers by 0.01 eV on average (0.4% of their size, and 0.03 eV at most), and 21 vacancies' formation energies by 0.03 eV on average (1.4% of their size, and 0.13 eV at most). Cells of twice the size moved 14 barriers by 0.09 eV on average (3.0% of their size, and 0.39 eV at most), and 12 vacancies' formation energies by 0.07 eV on average (2.3% of their size, and 0.29 eV at most). VASP in our DFT code's place moved 7 barriers by 0.01 eV on average (0.3% of their size, and 0.02 eV at most), and 4 vacancies' formation energies by 0.01 eV on average (0.3% of their size, and 0.02 eV at most). The search can miss a lower path or form. Of 53 routes that a test searched again, twice as hard and with other potentials, 4 ended with a saddle or a resting form over 0.1 eV lower, and 2 with one that much higher, by up to 23% of the barrier. Binding energies are less sure in proportion. The denser mesh moved 7 of them by 0.03 eV on average (9% of their size, and 0.06 eV at most), and the larger cells moved 10 by 0.04 eV (10%, and 0.14 eV at most).", "host": {"name": "Cu", "structure": "face-centred cubic", "space_group": "Fm-3m (225)", "r²SCAN lattice constants, Å": [3.576, 3.576, 3.576], "r²SCAN bulk modulus, GPa": 162, "supercell": "108 sites, at least 10.73 Å from their images"}, "values": {"migration barrier, eV": {"r²SCAN": 0.88, "PBEsol": 0.88, "RPBE": 0.69, "optB86b-vdW": 0.77}, "vacancy's formation energy, eV": {"r²SCAN": 1.16, "PBEsol": 1.25, "RPBE": 0.96, "optB86b-vdW": 1.14}, "activation energy with equilibrium vacancies, eV": {"r²SCAN": 1.29, "PBEsol": 1.4, "RPBE": 1.08, "optB86b-vdW": 1.26}, "binding energy of the lowest pair, eV": {"r²SCAN": 0.75, "PBEsol": 0.73, "RPBE": 0.58, "optB86b-vdW": 0.65}, "activation energy at a fixed concentration of vacancies, eV": {"r²SCAN": 0.13, "PBEsol": 0.15, "RPBE": 0.12, "optB86b-vdW": 0.12}, "r²SCAN binding energy of a pair 4.38 Å apart, partly with the quicker settings, eV": 0.02, "directions": "That barrier is for travel in all three dimensions.", "agreement": "r²SCAN, PBEsol, RPBE and optB86b-vdW put the migration barrier from 0.69 to 0.88 eV, a spread of 22% of r²SCAN's value."}, "rates": {"about": "Each is log₁₀ of a rate in s⁻¹, as ν exp(−E/kT) with that functional's energy. ν is 3.6 THz, the frequency in a sine-shaped well of the limiting hop's r²SCAN height, length and mass. That leaves out the entropy and the number of equivalent hops, which can add two or more decades, and an error of 0.1 eV is 0.75 decades at 400 °C.", "one pair's passages over the highest saddle": {"100 °C": {"r²SCAN": 0.6, "PBEsol": 0.6, "RPBE": 3.2, "optB86b-vdW": 2.1}, "400 °C": {"r²SCAN": 5.9, "PBEsol": 5.9, "RPBE": 7.4, "optB86b-vdW": 6.8}, "800 °C": {"r²SCAN": 8.4, "PBEsol": 8.4, "RPBE": 9.3, "optB86b-vdW": 8.9}}, "one guest atom's, with equilibrium vacancies": {"100 °C": {"r²SCAN": -4.9, "PBEsol": -6.4, "RPBE": -2.0, "optB86b-vdW": -4.5}, "400 °C": {"r²SCAN": 2.9, "PBEsol": 2.1, "RPBE": 4.5, "optB86b-vdW": 3.1}, "800 °C": {"r²SCAN": 6.5, "PBEsol": 6.0, "RPBE": 7.5, "optB86b-vdW": 6.6}}}, "the lowest form, in r²SCAN": {"form": "The guest lies off the sites, 0.88 Å from the nearest. Empty sites: Cu (0.9 Å from the guest), Cu (1.6 Å from the guest).", "guest's nearest atoms' distances, Å": {"Cu": [2.57, 2.57, 2.57, 2.57, 2.77, 2.77, 3.0, 3.0, 3.04, 3.04, 3.04, 3.04, 3.31]}, "guest's Bader charge, e": 1.62, "guest's Bader volume, Å³": 14.0, "guest's moment, μB": 0.0, "relaxation volume, Å³": 11.3, "atoms around the guest (x y z from it, Å)": "Cu 1.32 2.07 -0.74; Cu -0.74 2.07 1.32; Cu -0.74 -2.07 1.32; Cu 1.32 -2.07 -0.74; Cu 1.24 0.00 -2.48; Cu -2.48 0.00 1.24; Cu 2.93 0.00 -0.64; Cu -0.64 0.00 2.93; Cu -0.58 -1.79 -2.39; Cu -2.39 1.79 -0.58; Cu -0.58 1.79 -2.39; Cu -2.39 -1.79 -0.58; Cu -2.34 0.00 -2.34"}, "the highest saddle, in r²SCAN": {"on a hop in which": "an atom of Cu moves 2.33 Å", "that atom's nearest atoms' distances, Å": {"Cu": [2.33, 2.34, 2.36, 2.39, 2.67, 2.73, 2.86, 2.89], "Y": [2.84]}, "guest's nearest atoms' distances, Å": {"Cu": [2.62, 2.63, 2.63, 2.66, 2.69, 2.7, 2.78, 2.78, 2.78, 2.8, 2.84, 2.87, 3.29, 3.35]}, "guest's Bader charge, e": 1.57, "guest's Bader volume, Å³": 13.1, "guest's moment, μB": 0.0, "relaxation volume, Å³": 13.7, "atoms around the guest (x y z from it, Å)": "Cu -0.29 -1.98 1.70; Cu 1.70 -1.98 -0.29; Cu 1.71 1.99 -0.21; Cu -0.36 2.01 1.70; Cu 1.66 0.02 -2.12; Cu -2.15 0.01 1.64; Cu -2.07 -1.84 -0.22; Cu -0.19 1.85 -2.07; Cu -0.19 -1.83 -2.09; Cu -2.08 1.86 -0.23; Cu 1.60 0.75 2.23; Cu -2.01 0.01 -2.04; Cu 3.28 0.03 -0.19; Cu -0.35 -0.01 3.33"}, "path": {"about": "Energies here are r²SCAN's with the quicker settings, over form A, which is the lowest with the final ones. These hops can be repeated without end, and each round advances the guest by 1.26 Å along [1 -1 0] on average.", "forms": {"A": {"energy, eV": 0.0, "form": "The guest lies off the sites, 0.88 Å from the nearest. Empty sites: Cu (0.9 Å from the guest), Cu (1.6 Å from the guest)."}, "B": {"energy, eV": 0.73, "form": "The guest is on a site of Cu, 0.03 Å from its centre. Empty site: Cu (4.3 Å from the guest)."}}, "hops": [{"from": "A", "to": "B", "in which": "an atom of Cu moves 2.33 Å", "top, eV": 0.92}, {"from": "B", "to": "A", "in which": "an atom of Cu moves 2.36 Å and the guest moves 1.62 Å", "top, eV": 0.92}]}, "run_times": ["r²SCAN relaxation of the perfect supercell, in our DFT code (108 atoms): 44 s on 16 vCPUs (AMD EPYC).", "r²SCAN single points at the full cutoff, on the fine mesh with a search for lower electronic states, and on the coarse mesh, in our DFT code, 2 runs (107 to 108 atoms): 1,028 to 1,082 s each on 16 vCPUs (AMD EPYC).", "single points in PBEsol, RPBE, optB86b-vdW, in our DFT code, 2 runs (107 to 108 atoms): 155 to 160 s each on 8 vCPUs (AMD EPYC).", "relaxations of a reference crystal or molecule in each functional, in our DFT code, 4 runs (1 to 2 atoms): 7 to 14 s each on 8 vCPUs (AMD EPYC).", "a search for forms and paths with the learned potential PET-MAD-S 1.6, which only proposes structures (107 atoms): 681 s on 8 vCPUs (AMD EPYC).", "a stretch of the search for the lowest path, which is many r²SCAN relaxations and elastic bands, in our DFT code (107 atoms): 55 s on one H100.", "r²SCAN single points at the full cutoff, on the fine mesh with a search for lower electronic states, and on the coarse mesh, in our DFT code, 3 runs (107 to 108 atoms): 38 to 46 s each on one H100.", "single points in PBEsol, RPBE, optB86b-vdW, in our DFT code, 2 runs (107 to 108 atoms): 14 to 16 s each on one H100.", "a search for single sites' forms with the learned potential PET-MAD-S 1.6, which only proposes structures, 2 runs (107 to 108 atoms): 90 to 131 s each on 4 vCPUs (AMD EPYC).", "r²SCAN relaxations of one site, in our DFT code, 2 runs (107 to 108 atoms): 48 to 98 s each on 8 vCPUs (AMD EPYC, Intel Xeon)."]}